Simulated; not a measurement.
{"formula": "CaF2", "space_group": "Fm-3m", "property": "the elastic constants, and the bulk, shear and Young's moduli", "method": {"name": "small strains, starting from the crystal as relaxed in BLYP", "program": "our DFT code", "run_in": "BLYP", "as_run": ["Our DFT code strained the relaxed crystal, in BLYP."], "in_general": "The cell is strained slightly along each independent direction, its atoms are relaxed, and the elastic constants are read from the stresses, in the ground state's own method and magnetic order. The moduli are Hill's means for a dense polycrystal at 0 K. They say how a perfect crystal gives at first, and nothing of when it yields or breaks. Our DFT code, VASP or ABINIT gives the forces and stresses, and our own scripts fit the constants to them. Outside our DFT code they also relax the atoms, and they correct VASP's stress for its cutoff."}, "notes": ["Our DFT code strained the relaxed crystal, in BLYP."], "structure": {"cell": {"a": 5.55}, "sites": [["Ca", "4a", 0, 0, 0], ["F", "8c", 0.25, 0.25, 0.25]], "relaxed_in": "BLYP", "starting_structure": "a measured one from the Crystallography Open Database"}, "values": {"bulk_modulus_in_GPa": 76, "shear_modulus_in_GPa": 37, "Young's_modulus_in_GPa": 96}, "notes_on_the_results": {"notes": ["Elastic constants in GPa (atoms relaxed under strains of about 1%): C₁₁ = 151, C₁₂ = 38.1, C₄₄ = 27.8.", "A polycrystal, by Hill's mean: bulk modulus 75.8 GPa, shear modulus 37.1 GPa, Young's modulus 95.7 GPa, Poisson's ratio 0.29."]}, "run_times": {"this_calculation": ["Our DFT code, BLYP relaxation in a fixed cell for the elastic constants, 2 runs (3 atoms, 432 k-points, 2 steps): 8 s each on 4 vCPUs (Intel Xeon)."]}}